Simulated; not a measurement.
{"material": "amorphous Zr₀.₉Si₀.₁O₂ on GaN", "family": "amorphous insulators on GaN and silicon carbide", "design": {"channel": "GaN", "host": "Zr", "guest": "Si", "share": 0.1, "nitrogen": 0}, "what": "one periodic stack of amorphous Zr₀.₉Si₀.₁O₂ and GaN(0001), with two interfaces", "formula": "Ga120Zr32H18N120O81Si4", "method": "Quenched from the melt with the learned potential PET-MAD, and partly relaxed in r²SCAN with the channel's inner planes held. The barriers use this stack's line-up, HSE06 edges for the channel, and dielectric-dependent PBE0 edges for the vibrating glass. The channel is two mirrored halves, whose backs are capped with hydrogen and face each other across a gap.", "check_against_measurements": {"summary": "Barriers for holes were compared with 18 photoemission values from three groups, mostly of simple oxides on GaN. A change of insulator within one group's values was 0.63 eV off, against 1.03 eV for predicting no change, but among the metal oxides alone it was hardly better than predicting no change. Barriers for electrons failed the same check (1.6 eV off, no better than no change), and oxynitrides, the interface's own dipole and the other properties are unchecked.", "properties": {"barrier for holes": {"bar": "missed, with an error in a change of 0.63 eV, where 0.5 was allowed and predicting no change gives 1.03", "least_change_taken_as_resolved": "0.65 eV"}}, "failed": {"barrier for electrons": "an error in a change of 1.63 eV, against a bar of 0.50 and 1.60 for predicting no change"}}, "known_limit": "Against 12 measured cases on GaN and SiC, ten of this method's conduction edges were within about 0.8 eV, as often high as low. MgO's was about 3 eV too low, and that of an oxide of Al and Ti 1.5 eV too high. So a change in the barrier for electrons between insulators was no better than predicting none.", "caveats": ["By our own rule, a cell is partly crystallised if its cations' strongest Bragg peak is over half a perfect crystal's. Glassy ones have 0.15 to 0.4 of it, and some lie between.", "The hybrid's gaps of these glasses can miss those of real films by about 2 eV either way. Silica's is 9.9 eV against a measured 8.9 (Afanas'ev and Stesmans, 2000), and MgO's barriers on GaN are 2.3 eV for holes and 0.1 for electrons, against a measured 1.2 and 2.8 (Supardan and colleagues, 2019)."], "against_photoemission": "This very pair wasn't compared. In the check's ZrO₂ on GaN, the insulator's conduction edge over the channel's valence edge is 0.32 eV below one group's measured value, and the barrier for holes is 0.75 eV above one group's measured value. This design may miss by another amount.", "quench_ps": 13.8, "partly_crystallised": false, "strongest_bragg_peak_of_the_cations": 0.279, "barriers_ev": {"electrons": 1.223, "holes": 1.322}, "r2scan_gap_at_one_k_point_ev": 2.345, "largest_force_left_ev_angstrom": 0.096, "structure_from_learned_potential": {"lattice_angstrom": [[9.567, 5.524, 0.0], [-9.567, 5.524, 0.0], [0.0, 0.0, 44.739]], "sites_fractional": [["Ga", 0.9994, 0.4991, 0.6261], ["Ga", 0.1692, 0.8353, 0.6257], ["Ga", 0.005, 0.0028, 0.6258], ["Ga", 0.1715, 0.3389, 0.6293], ["Ga", 0.337, 0.6698, 0.6267], ["Ga", 0.3382, 0.1703, 0.6276], ["Ga", 0.5031, 0.5016, 0.627], ["Ga", 0.6666, 0.8354, 0.6286], ["Ga", 0.5022, 0.0034, 0.6255], ["Ga", 0.6694, 0.3354, 0.6254], ["Ga", 0.8361, 0.6722, 0.6252], ["Ga", 0.8391, 0.1703, 0.6279], ["N", 0.1684, 0.6672, 0.6129], ["N", 0.3342, 0.0028, 0.6122], ["N", 0.1712, 0.172, 0.6136], ["N", 0.3375, 0.504, 0.6131], ["N", 0.5029, 0.8357, 0.6129], ["N", 0.5017, 0.3349, 0.6122], ["N", 0.6666, 0.6705, 0.6127], ["N", 0.8345, 0.0004, 0.6138], ["N", 0.6726, 0.1696, 0.6124], ["N", 0.8357, 0.5039, 0.6122], ["N", 0.0037, 0.8355, 0.6116], ["N", 0.0055, 0.3359, 0.6128], ["Ga", 0.1669, 0.6665, 0.5691], ["Ga", 0.3333, 0.0008, 0.5688], ["Ga", 0.1676, 0.168, 0.5696], ["Ga", 0.3336, 0.5001, 0.5695], ["Ga", 0.5007, 0.8334, 0.5692], ["Ga", 0.4997, 0.3333, 0.5689], ["Ga", 0.666, 0.6673, 0.5691], ["Ga", 0.8329, 0.9998, 0.5697], ["Ga", 0.6681, 0.1672, 0.569], ["Ga", 0.8337, 0.5004, 0.5687], ["Ga", 0.0006, 0.8335, 0.5684], ["Ga", 0.0011, 0.3333, 0.5694], ["N", 0.0, 0.5, 0.5548], ["N", 0.1667, 0.8333, 0.5548], ["N", 0.0, 0.0, 0.5548], ["N", 0.1667, 0.3333, 0.5548], ["N", 0.3333, 0.6667, 0.5548], ["N", 0.3333, 0.1667, 0.5548], ["N", 0.5, 0.5, 0.5548], ["N", 0.6667, 0.8333, 0.5548], ["N", 0.5, 0.0, 0.5548], ["N", 0.6667, 0.3333, 0.5548], ["N", 0.8333, 0.6667, 0.5548], ["N", 0.8333, 0.1667, 0.5548], ["Ga", 0.0, 0.5, 0.511], ["Ga", 0.1667, 0.8333, 0.511], ["Ga", 0.0, 0.0, 0.511], ["Ga", 0.1667, 0.3333, 0.511], ["Ga", 0.3333, 0.6667, 0.511], ["Ga", 0.3333, 0.1667, 0.511], ["Ga", 0.5, 0.5, 0.511], ["Ga", 0.6667, 0.8333, 0.511], ["Ga", 0.5, 0.0, 0.511], ["Ga", 0.6667, 0.3333, 0.511], ["Ga", 0.8333, 0.6667, 0.511], ["Ga", 0.8333, 0.1667, 0.511], ["N", 0.1667, 0.6667, 0.4967], ["N", 0.3333, 1.0, 0.4967], ["N", 0.1667, 0.1667, 0.4967], ["N", 0.3333, 0.5, 0.4967], ["N", 0.5, 0.8333, 0.4967], ["N", 0.5, 0.3333, 0.4967], ["N", 0.6667, 0.6667, 0.4967], ["N", 0.8333, 1.0, 0.4967], ["N", 0.6667, 0.1667, 0.4967], ["N", 0.8333, 0.5, 0.4967], ["N", 0.0, 0.8333, 0.4967], ["N", 1.0, 0.3333, 0.4967], ["Ga", 0.1667, 0.6667, 0.453], ["Ga", 0.3333, 1.0, 0.453], ["Ga", 0.1667, 0.1667, 0.453], ["Ga", 0.3333, 0.5, 0.453], ["Ga", 0.5, 0.8333, 0.453], ["Ga", 0.5, 0.3333, 0.453], ["Ga", 0.6667, 0.6667, 0.453], ["Ga", 0.8333, 1.0, 0.453], ["Ga", 0.6667, 0.1667, 0.453], ["Ga", 0.8333, 0.5, 0.453], ["Ga", 0.0, 0.8333, 0.453], ["Ga", 1.0, 0.3333, 0.453], ["N", 0.0, 0.5, 0.4387], ["N", 0.1667, 0.8333, 0.4387], ["N", 0.0, 0.0, 0.4387], ["N", 0.1667, 0.3333, 0.4387], ["N", 0.3333, 0.6667, 0.4387], ["N", 0.3333, 0.1667, 0.4387], ["N", 0.5, 0.5, 0.4387], ["N", 0.6667, 0.8333, 0.4387], ["N", 0.5, 0.0, 0.4387], ["N", 0.6667, 0.3333, 0.4387], ["N", 0.8333, 0.6667, 0.4387], ["N", 0.8333, 0.1667, 0.4387], ["Ga", 0.0, 0.5, 0.3949], ["Ga", 0.1667, 0.8333, 0.3949], ["Ga", 0.0, 0.0, 0.3949], ["Ga", 0.1667, 0.3333, 0.3949], ["Ga", 0.3333, 0.6667, 0.3949], ["Ga", 0.3333, 0.1667, 0.3949], ["Ga", 0.5, 0.5, 0.3949], ["Ga", 0.6667, 0.8333, 0.3949], ["Ga", 0.5, 0.0, 0.3949], ["Ga", 0.6667, 0.3333, 0.3949], ["Ga", 0.8333, 0.6667, 0.3949], ["Ga", 0.8333, 0.1667, 0.3949], ["N", 0.1667, 0.6667, 0.3806], ["N", 0.3333, 1.0, 0.3806], ["N", 0.1667, 0.1667, 0.3806], ["N", 0.3333, 0.5, 0.3806], ["N", 0.5, 0.8333, 0.3806], ["N", 0.5, 0.3333, 0.3806], ["N", 0.6667, 0.6667, 0.3806], ["N", 0.8333, 1.0, 0.3806], ["N", 0.6667, 0.1667, 0.3806], ["N", 0.8333, 0.5, 0.3806], ["N", 0.0, 0.8333, 0.3806], ["N", 1.0, 0.3333, 0.3806], ["H", 0.3333, 1.0, 0.3578], ["H", 0.1667, 0.1667, 0.3578], ["H", 0.3333, 0.5, 0.3578], ["H", 0.5, 0.8333, 0.3578], ["H", 0.6667, 0.6667, 0.3578], ["H", 0.6667, 0.1667, 0.3578], ["H", 0.8333, 0.5, 0.3578], ["H", 0.0, 0.8333, 0.3578], ["H", 1.0, 0.3333, 0.3578], ["Ga", 0.9976, 0.4996, 0.0006], ["Ga", 0.1657, 0.8325, 0.9988], ["Ga", 0.0006, 0.997, 0.0009], ["Ga", 0.1657, 0.3301, 0.9992], ["Ga", 0.3336, 0.661, 0.0003], ["Ga", 0.331, 0.1634, 0.0008], ["Ga", 0.507, 0.5004, 0.9972], ["Ga", 0.6669, 0.8332, 0.0014], ["Ga", 0.4991, 0.9975, 0.0025], ["Ga", 0.6547, 0.3229, 0.0006], ["Ga", 0.833, 0.6712, 0.9987], ["Ga", 0.8311, 0.1631, 0.9985], ["N", 0.167, 0.6648, 0.0137], ["N", 0.3311, 0.9974, 0.0147], ["N", 0.1657, 0.1652, 0.0144], ["N", 0.3361, 0.4943, 0.0132], ["N", 0.4986, 0.8299, 0.0151], ["N", 0.4953, 0.331, 0.0144], ["N", 0.6666, 0.6668, 0.0143], ["N", 0.8343, 0.0004, 0.0143], ["N", 0.6665, 0.1637, 0.0153], ["N", 0.8258, 0.4971, 0.0127], ["N", 0.0005, 0.8316, 0.0151], ["N", 0.9993, 0.332, 0.0135], ["Ga", 0.167, 0.667, 0.0576], ["Ga", 0.3324, 0.9994, 0.0581], ["Ga", 0.1666, 0.1667, 0.058], ["Ga", 0.3343, 0.4988, 0.0572], ["Ga", 0.4998, 0.8325, 0.0584], ["Ga", 0.4993, 0.3336, 0.0579], ["Ga", 0.6666, 0.6661, 0.0577], ["Ga", 0.8335, 0.0005, 0.0579], ["Ga", 0.6674, 0.1666, 0.0584], ["Ga", 0.8321, 0.5, 0.0573], ["Ga", 0.0001, 0.833, 0.058], ["Ga", 0.0001, 0.3329, 0.0574], ["N", 0.0, 0.5, 0.0724], ["N", 0.1667, 0.8333, 0.0724], ["N", 0.0, 0.0, 0.0724], ["N", 0.1667, 0.3333, 0.0724], ["N", 0.3333, 0.6667, 0.0724], ["N", 0.3333, 0.1667, 0.0724], ["N", 0.5, 0.5, 0.0724], ["N", 0.6667, 0.8333, 0.0724], ["N", 0.5, 0.0, 0.0724], ["N", 0.6667, 0.3333, 0.0724], ["N", 0.8333, 0.6667, 0.0724], ["N", 0.8333, 0.1667, 0.0724], ["Ga", 0.0, 0.5, 0.1161], ["Ga", 0.1667, 0.8333, 0.1161], ["Ga", 0.0, 0.0, 0.1161], ["Ga", 0.1667, 0.3333, 0.1161], ["Ga", 0.3333, 0.6667, 0.1161], ["Ga", 0.3333, 0.1667, 0.1161], ["Ga", 0.5, 0.5, 0.1161], ["Ga", 0.6667, 0.8333, 0.1161], ["Ga", 0.5, 0.0, 0.1161], ["Ga", 0.6667, 0.3333, 0.1161], ["Ga", 0.8333, 0.6667, 0.1161], ["Ga", 0.8333, 0.1667, 0.1161], ["N", 0.1667, 0.6667, 0.1304], ["N", 0.3333, 1.0, 0.1304], ["N", 0.1667, 0.1667, 0.1304], ["N", 0.3333, 0.5, 0.1304], ["N", 0.5, 0.8333, 0.1304], ["N", 0.5, 0.3333, 0.1304], ["N", 0.6667, 0.6667, 0.1304], ["N", 0.8333, 1.0, 0.1304], ["N", 0.6667, 0.1667, 0.1304], ["N", 0.8333, 0.5, 0.1304], ["N", 0.0, 0.8333, 0.1304], ["N", 1.0, 0.3333, 0.1304], ["Ga", 0.1667, 0.6667, 0.1742], ["Ga", 0.3333, 1.0, 0.1742], ["Ga", 0.1667, 0.1667, 0.1742], ["Ga", 0.3333, 0.5, 0.1742], ["Ga", 0.5, 0.8333, 0.1742], ["Ga", 0.5, 0.3333, 0.1742], ["Ga", 0.6667, 0.6667, 0.1742], ["Ga", 0.8333, 1.0, 0.1742], ["Ga", 0.6667, 0.1667, 0.1742], ["Ga", 0.8333, 0.5, 0.1742], ["Ga", 0.0, 0.8333, 0.1742], ["Ga", 1.0, 0.3333, 0.1742], ["N", 0.0, 0.5, 0.1885], ["N", 0.1667, 0.8333, 0.1885], ["N", 0.0, 0.0, 0.1885], ["N", 0.1667, 0.3333, 0.1885], ["N", 0.3333, 0.6667, 0.1885], ["N", 0.3333, 0.1667, 0.1885], ["N", 0.5, 0.5, 0.1885], ["N", 0.6667, 0.8333, 0.1885], ["N", 0.5, 0.0, 0.1885], ["N", 0.6667, 0.3333, 0.1885], ["N", 0.8333, 0.6667, 0.1885], ["N", 0.8333, 0.1667, 0.1885], ["Ga", 0.0, 0.5, 0.2322], ["Ga", 0.1667, 0.8333, 0.2322], ["Ga", 0.0, 0.0, 0.2322], ["Ga", 0.1667, 0.3333, 0.2322], ["Ga", 0.3333, 0.6667, 0.2322], ["Ga", 0.3333, 0.1667, 0.2322], ["Ga", 0.5, 0.5, 0.2322], ["Ga", 0.6667, 0.8333, 0.2322], ["Ga", 0.5, 0.0, 0.2322], ["Ga", 0.6667, 0.3333, 0.2322], ["Ga", 0.8333, 0.6667, 0.2322], ["Ga", 0.8333, 0.1667, 0.2322], ["N", 0.1667, 0.6667, 0.2465], ["N", 0.3333, 1.0, 0.2465], ["N", 0.1667, 0.1667, 0.2465], ["N", 0.3333, 0.5, 0.2465], ["N", 0.5, 0.8333, 0.2465], ["N", 0.5, 0.3333, 0.2465], ["N", 0.6667, 0.6667, 0.2465], ["N", 0.8333, 1.0, 0.2465], ["N", 0.6667, 0.1667, 0.2465], ["N", 0.8333, 0.5, 0.2465], ["N", 0.0, 0.8333, 0.2465], ["N", 1.0, 0.3333, 0.2465], ["H", 0.3333, 1.0, 0.2693], ["H", 0.1667, 0.1667, 0.2693], ["H", 0.3333, 0.5, 0.2693], ["H", 0.5, 0.8333, 0.2693], ["H", 0.6667, 0.6667, 0.2693], ["H", 0.6667, 0.1667, 0.2693], ["H", 0.8333, 0.5, 0.2693], ["H", 0.0, 0.8333, 0.2693], ["H", 1.0, 0.3333, 0.2693], ["O", 0.5345, 0.351, 0.7166], ["O", 0.101, 0.875, 0.7687], ["Zr", 0.6913, 0.5122, 0.6922], ["O", 0.4544, 0.4109, 0.7948], ["Zr", 0.4483, 0.099, 0.9319], ["O", 0.5466, 0.7992, 0.7496], ["O", 0.9082, 0.0644, 0.8074], ["Zr", 0.9517, 0.7631, 0.8615], ["O", 0.6698, 0.3428, 0.6666], ["O", 0.7143, 0.4572, 0.8447], ["Zr", 0.4932, 0.8168, 0.9365], ["O", 0.0472, 0.6713, 0.8814], ["O", 0.6467, 0.9081, 0.8347], ["O", 0.0006, 0.4998, 0.6678], ["Zr", 0.4644, 0.9336, 0.8283], ["O", 0.0355, 0.7675, 0.8187], ["O", 0.0346, 0.3461, 0.8061], ["O", 0.3016, 0.8423, 0.7929], ["O", 0.4893, 0.5505, 0.851], ["Si", 0.0446, 0.1412, 0.7357], ["Zr", 0.3473, 0.2312, 0.7737], ["O", 0.1647, 0.3177, 0.9572], ["O", 0.3212, 0.1474, 0.9588], ["O", 0.6688, 0.2036, 0.9032], ["Zr", 0.6973, 0.8947, 0.7912], ["O", 0.9615, 0.821, 0.9054], ["Zr", 0.594, 0.3048, 0.8709], ["O", 0.6712, 0.8462, 0.9596], ["O", 0.5017, 0.1831, 0.767], ["Zr", 0.534, 0.1586, 0.6948], ["O", 0.8586, 0.7213, 0.9585], ["O", 0.9783, 0.4991, 0.959], ["O", 0.8529, 0.8392, 0.7796], ["O", 0.791, 0.5124, 0.9232], ["Zr", 0.4359, 0.5753, 0.7616], ["O", 0.6153, 0.2654, 0.9598], ["O", 0.4808, 0.9767, 0.9611], ["Zr", 0.0108, 0.6862, 0.931], ["O", 0.1778, 0.6445, 0.9226], ["O", 0.8299, 0.5281, 0.7253], ["Zr", 0.8449, 0.8586, 0.6936], ["O", 0.8445, 0.3417, 0.7708], ["O", 0.897, 0.0071, 0.7261], ["O", 0.8824, 0.1897, 0.8541], ["Zr", 0.1664, 0.1523, 0.9321], ["O", 0.5749, 0.9913, 0.788], ["Si", 0.6416, 0.5194, 0.9265], ["O", 0.5045, 0.1163, 0.8481], ["O", 0.4243, 0.5852, 0.7142], ["Zr", 0.9194, 0.3299, 0.6996], ["O", 0.5678, 0.0044, 0.7196], ["Zr", 0.0581, 0.4467, 0.7675], ["O", 0.3378, 0.6882, 0.6687], ["Zr", 0.2923, 0.3965, 0.8624], ["O", 0.4085, 0.7523, 0.8493], ["O", 0.5828, 0.688, 0.7963], ["O", 0.4042, 0.2812, 0.8566], ["Zr", 0.8033, 0.3333, 0.9393], ["O", 0.6929, 0.9179, 0.902], ["O", 0.3297, 0.3673, 0.7449], ["Si", 0.1323, 0.7739, 0.7905], ["O", 0.2432, 0.3295, 0.9045], ["O", 0.5707, 0.5051, 0.9588], ["O", 0.1153, 0.129, 0.7673], ["Zr", 0.8367, 0.1326, 0.8954], ["O", 0.2056, 0.365, 0.6696], ["O", 0.5129, 0.4882, 0.6683], ["O", 0.3159, 0.7842, 0.7225], ["O", 0.3472, 0.1672, 0.6697], ["Zr", 0.8911, 0.7084, 0.7514], ["O", 0.7288, 0.2635, 0.7164], ["Zr", 0.2642, 0.7292, 0.8817], ["O", 0.1479, 0.8255, 0.9582], ["O", 0.7607, 0.7298, 0.8463], ["O", 0.817, 0.1756, 0.9577], ["O", 0.9697, 0.0724, 0.9086], ["O", 0.963, 0.3342, 0.9113], ["O", 0.2826, 0.087, 0.903], ["O", 0.8189, 0.6824, 0.666], ["Zr", 0.1813, 0.9943, 0.6942], ["O", 0.5037, 0.0139, 0.6657], ["Si", 0.9886, 0.2134, 0.8267], ["O", 0.2583, 0.0899, 0.8085], ["Zr", 0.1704, 0.6654, 0.6912], ["O", 0.0182, 0.2735, 0.7354], ["O", 0.0141, 0.9812, 0.6665], ["Zr", 0.2766, 0.0697, 0.8558], ["O", 0.4322, 0.6859, 0.9014], ["Zr", 0.6359, 0.5532, 0.8185], ["O", 0.8707, 0.1936, 0.6682], ["O", 0.165, 0.1614, 0.7114], ["Zr", 0.0392, 0.976, 0.802], ["Zr", 0.4995, 0.7949, 0.7035], ["O", 0.7356, 0.5418, 0.7792], ["O", 0.201, 0.5076, 0.8764], ["Zr", 0.1666, 0.4591, 0.9236], ["Zr", 0.6982, 0.3604, 0.7553], ["O", 0.2753, 0.8864, 0.8528], ["O", 0.3478, 0.0432, 0.7219], ["O", 0.3587, 0.6486, 0.9598], ["O", 0.0442, 0.6277, 0.7729], ["O", 0.1389, 0.2368, 0.8394], ["O", 0.6721, 0.6647, 0.9092], ["O", 0.7315, 0.6934, 0.7218], ["O", 0.5405, 0.3747, 0.9075], ["O", 0.0061, 0.008, 0.9595], ["Zr", 0.8346, 0.8647, 0.9317], ["Zr", 0.4361, 0.9541, 0.7527], ["O", 0.171, 0.8308, 0.6678], ["O", 0.0085, 0.8335, 0.7146], ["O", 0.6633, 0.8376, 0.6719], ["O", 0.0786, 0.5121, 0.7215], ["Zr", 0.5864, 0.7484, 0.8689], ["Zr", 0.3463, 0.3749, 0.6982], ["O", 0.4074, 0.9142, 0.9082], ["O", 0.0593, 0.9677, 0.85], ["O", 0.2685, 0.561, 0.7755]]}, "structure_after_r2scan": {"lattice_angstrom": [[9.567, 5.524, 0.0], [-9.567, 5.524, 0.0], [0.0, 0.0, 44.739]], "sites_fractional": [["Ga", 0.9991, 0.4992, 0.6262], ["Ga", 0.1689, 0.8353, 0.626], ["Ga", 0.0042, 0.0027, 0.626], ["Ga", 0.1711, 0.3385, 0.6295], ["Ga", 0.3361, 0.6697, 0.6272], ["Ga", 0.3375, 0.1699, 0.6277], ["Ga", 0.5023, 0.5014, 0.6272], ["Ga", 0.6655, 0.8351, 0.6288], ["Ga", 0.5021, 0.0033, 0.6257], ["Ga", 0.6689, 0.3353, 0.6256], ["Ga", 0.8355, 0.6721, 0.6254], ["Ga", 0.8384, 0.1702, 0.6281], ["N", 0.1682, 0.6674, 0.613], ["N", 0.3341, 0.0025, 0.6123], ["N", 0.1706, 0.1716, 0.6136], ["N", 0.337, 0.5042, 0.6134], ["N", 0.5021, 0.8353, 0.613], ["N", 0.5012, 0.3348, 0.6123], ["N", 0.6661, 0.6705, 0.6128], ["N", 0.8339, 0.0002, 0.614], ["N", 0.6721, 0.1697, 0.6124], ["N", 0.8352, 0.5039, 0.6123], ["N", 0.0034, 0.8356, 0.6118], ["N", 0.0051, 0.3357, 0.6129], ["Ga", 0.167, 0.6667, 0.5692], ["Ga", 0.3333, 0.0008, 0.569], ["Ga", 0.1678, 0.1681, 0.5697], ["Ga", 0.3335, 0.5002, 0.5696], ["Ga", 0.5006, 0.8333, 0.5693], ["Ga", 0.4997, 0.3333, 0.569], ["Ga", 0.6659, 0.6673, 0.5693], ["Ga", 0.8328, 0.9998, 0.5697], ["Ga", 0.668, 0.1672, 0.5691], ["Ga", 0.8337, 0.5005, 0.5688], ["Ga", 0.0006, 0.8336, 0.5686], ["Ga", 0.0011, 0.3333, 0.5695], ["N", 0.0, 0.5, 0.5548], ["N", 0.1667, 0.8333, 0.5548], ["N", 0.0, 0.0, 0.5548], ["N", 0.1667, 0.3333, 0.5548], ["N", 0.3333, 0.6667, 0.5548], ["N", 0.3333, 0.1667, 0.5548], ["N", 0.5, 0.5, 0.5548], ["N", 0.6667, 0.8333, 0.5548], ["N", 0.5, 0.0, 0.5548], ["N", 0.6667, 0.3333, 0.5548], ["N", 0.8333, 0.6667, 0.5548], ["N", 0.8333, 0.1667, 0.5548], ["Ga", 0.0, 0.5, 0.511], ["Ga", 0.1667, 0.8333, 0.511], ["Ga", 0.0, 0.0, 0.511], ["Ga", 0.1667, 0.3333, 0.511], ["Ga", 0.3333, 0.6667, 0.511], ["Ga", 0.3333, 0.1667, 0.511], ["Ga", 0.5, 0.5, 0.511], ["Ga", 0.6667, 0.8333, 0.511], ["Ga", 0.5, 0.0, 0.511], ["Ga", 0.6667, 0.3333, 0.511], ["Ga", 0.8333, 0.6667, 0.511], ["Ga", 0.8333, 0.1667, 0.511], ["N", 0.1667, 0.6667, 0.4967], ["N", 0.3333, 1.0, 0.4967], ["N", 0.1667, 0.1667, 0.4967], ["N", 0.3333, 0.5, 0.4967], ["N", 0.5, 0.8333, 0.4967], ["N", 0.5, 0.3333, 0.4967], ["N", 0.6667, 0.6667, 0.4967], ["N", 0.8333, 1.0, 0.4967], ["N", 0.6667, 0.1667, 0.4967], ["N", 0.8333, 0.5, 0.4967], ["N", 0.0, 0.8333, 0.4967], ["N", 1.0, 0.3333, 0.4967], ["Ga", 0.1667, 0.6667, 0.453], ["Ga", 0.3333, 1.0, 0.453], ["Ga", 0.1667, 0.1667, 0.453], ["Ga", 0.3333, 0.5, 0.453], ["Ga", 0.5, 0.8333, 0.453], ["Ga", 0.5, 0.3333, 0.453], ["Ga", 0.6667, 0.6667, 0.453], ["Ga", 0.8333, 1.0, 0.453], ["Ga", 0.6667, 0.1667, 0.453], ["Ga", 0.8333, 0.5, 0.453], ["Ga", 0.0, 0.8333, 0.453], ["Ga", 1.0, 0.3333, 0.453], ["N", 0.0, 0.5, 0.4387], ["N", 0.1667, 0.8333, 0.4387], ["N", 0.0, 0.0, 0.4387], ["N", 0.1667, 0.3333, 0.4387], ["N", 0.3333, 0.6667, 0.4387], ["N", 0.3333, 0.1667, 0.4387], ["N", 0.5, 0.5, 0.4387], ["N", 0.6667, 0.8333, 0.4387], ["N", 0.5, 0.0, 0.4387], ["N", 0.6667, 0.3333, 0.4387], ["N", 0.8333, 0.6667, 0.4387], ["N", 0.8333, 0.1667, 0.4387], ["Ga", 0.0, 0.5, 0.3949], ["Ga", 0.1667, 0.8333, 0.3949], ["Ga", 0.0, 0.0, 0.3949], ["Ga", 0.1667, 0.3333, 0.3949], ["Ga", 0.3333, 0.6667, 0.3949], ["Ga", 0.3333, 0.1667, 0.3949], ["Ga", 0.5, 0.5, 0.3949], ["Ga", 0.6667, 0.8333, 0.3949], ["Ga", 0.5, 0.0, 0.3949], ["Ga", 0.6667, 0.3333, 0.3949], ["Ga", 0.8333, 0.6667, 0.3949], ["Ga", 0.8333, 0.1667, 0.3949], ["N", 0.1667, 0.6667, 0.3806], ["N", 0.3333, 1.0, 0.3806], ["N", 0.1667, 0.1667, 0.3806], ["N", 0.3333, 0.5, 0.3806], ["N", 0.5, 0.8333, 0.3806], ["N", 0.5, 0.3333, 0.3806], ["N", 0.6667, 0.6667, 0.3806], ["N", 0.8333, 1.0, 0.3806], ["N", 0.6667, 0.1667, 0.3806], ["N", 0.8333, 0.5, 0.3806], ["N", 0.0, 0.8333, 0.3806], ["N", 1.0, 0.3333, 0.3806], ["H", 0.3333, 1.0, 0.3578], ["H", 0.1667, 0.1667, 0.3578], ["H", 0.3333, 0.5, 0.3578], ["H", 0.5, 0.8333, 0.3578], ["H", 0.6667, 0.6667, 0.3578], ["H", 0.6667, 0.1667, 0.3578], ["H", 0.8333, 0.5, 0.3578], ["H", 0.0, 0.8333, 0.3578], ["H", 1.0, 0.3333, 0.3578], ["Ga", 0.996, 0.4991, 0.0007], ["Ga", 0.1641, 0.8318, 0.9989], ["Ga", 0.9992, 0.9965, 0.001], ["Ga", 0.1649, 0.3302, 0.9992], ["Ga", 0.3326, 0.6609, 0.0005], ["Ga", 0.3296, 0.163, 0.0008], ["Ga", 0.5061, 0.5001, 0.9976], ["Ga", 0.6655, 0.8329, 0.0015], ["Ga", 0.4979, 0.9973, 0.0026], ["Ga", 0.6534, 0.3225, 0.0007], ["Ga", 0.8318, 0.6708, 0.999], ["Ga", 0.8299, 0.1632, 0.999], ["N", 0.1657, 0.6643, 0.0137], ["N", 0.33, 0.9971, 0.0147], ["N", 0.1646, 0.1651, 0.0144], ["N", 0.3353, 0.4942, 0.0133], ["N", 0.4977, 0.8299, 0.0152], ["N", 0.494, 0.3305, 0.0145], ["N", 0.6655, 0.6666, 0.0145], ["N", 0.8333, 0.0002, 0.0143], ["N", 0.6651, 0.1634, 0.0155], ["N", 0.8246, 0.4967, 0.0129], ["N", 0.9997, 0.8316, 0.0152], ["N", 0.9986, 0.3321, 0.0135], ["Ga", 0.1669, 0.6669, 0.0576], ["Ga", 0.3322, 0.9994, 0.0581], ["Ga", 0.1665, 0.1667, 0.0579], ["Ga", 0.3341, 0.4987, 0.0572], ["Ga", 0.4998, 0.8327, 0.0584], ["Ga", 0.4991, 0.3335, 0.0579], ["Ga", 0.6665, 0.6663, 0.0578], ["Ga", 0.8335, 0.0005, 0.0579], ["Ga", 0.6671, 0.1665, 0.0584], ["Ga", 0.8318, 0.5, 0.0573], ["Ga", 0.0001, 0.833, 0.0581], ["Ga", 1.0, 0.333, 0.0575], ["N", 0.0, 0.5, 0.0724], ["N", 0.1667, 0.8333, 0.0724], ["N", 0.0, 0.0, 0.0724], ["N", 0.1667, 0.3333, 0.0724], ["N", 0.3333, 0.6667, 0.0724], ["N", 0.3333, 0.1667, 0.0724], ["N", 0.5, 0.5, 0.0724], ["N", 0.6667, 0.8333, 0.0724], ["N", 0.5, 0.0, 0.0724], ["N", 0.6667, 0.3333, 0.0724], ["N", 0.8333, 0.6667, 0.0724], ["N", 0.8333, 0.1667, 0.0724], ["Ga", 0.0, 0.5, 0.1161], ["Ga", 0.1667, 0.8333, 0.1161], ["Ga", 0.0, 0.0, 0.1161], ["Ga", 0.1667, 0.3333, 0.1161], ["Ga", 0.3333, 0.6667, 0.1161], ["Ga", 0.3333, 0.1667, 0.1161], ["Ga", 0.5, 0.5, 0.1161], ["Ga", 0.6667, 0.8333, 0.1161], ["Ga", 0.5, 0.0, 0.1161], ["Ga", 0.6667, 0.3333, 0.1161], ["Ga", 0.8333, 0.6667, 0.1161], ["Ga", 0.8333, 0.1667, 0.1161], ["N", 0.1667, 0.6667, 0.1304], ["N", 0.3333, 1.0, 0.1304], ["N", 0.1667, 0.1667, 0.1304], ["N", 0.3333, 0.5, 0.1304], ["N", 0.5, 0.8333, 0.1304], ["N", 0.5, 0.3333, 0.1304], ["N", 0.6667, 0.6667, 0.1304], ["N", 0.8333, 1.0, 0.1304], ["N", 0.6667, 0.1667, 0.1304], ["N", 0.8333, 0.5, 0.1304], ["N", 0.0, 0.8333, 0.1304], ["N", 1.0, 0.3333, 0.1304], ["Ga", 0.1667, 0.6667, 0.1742], ["Ga", 0.3333, 1.0, 0.1742], ["Ga", 0.1667, 0.1667, 0.1742], ["Ga", 0.3333, 0.5, 0.1742], ["Ga", 0.5, 0.8333, 0.1742], ["Ga", 0.5, 0.3333, 0.1742], ["Ga", 0.6667, 0.6667, 0.1742], ["Ga", 0.8333, 1.0, 0.1742], ["Ga", 0.6667, 0.1667, 0.1742], ["Ga", 0.8333, 0.5, 0.1742], ["Ga", 0.0, 0.8333, 0.1742], ["Ga", 1.0, 0.3333, 0.1742], ["N", 0.0, 0.5, 0.1885], ["N", 0.1667, 0.8333, 0.1885], ["N", 0.0, 0.0, 0.1885], ["N", 0.1667, 0.3333, 0.1885], ["N", 0.3333, 0.6667, 0.1885], ["N", 0.3333, 0.1667, 0.1885], ["N", 0.5, 0.5, 0.1885], ["N", 0.6667, 0.8333, 0.1885], ["N", 0.5, 0.0, 0.1885], ["N", 0.6667, 0.3333, 0.1885], ["N", 0.8333, 0.6667, 0.1885], ["N", 0.8333, 0.1667, 0.1885], ["Ga", 0.0, 0.5, 0.2322], ["Ga", 0.1667, 0.8333, 0.2322], ["Ga", 0.0, 0.0, 0.2322], ["Ga", 0.1667, 0.3333, 0.2322], ["Ga", 0.3333, 0.6667, 0.2322], ["Ga", 0.3333, 0.1667, 0.2322], ["Ga", 0.5, 0.5, 0.2322], ["Ga", 0.6667, 0.8333, 0.2322], ["Ga", 0.5, 0.0, 0.2322], ["Ga", 0.6667, 0.3333, 0.2322], ["Ga", 0.8333, 0.6667, 0.2322], ["Ga", 0.8333, 0.1667, 0.2322], ["N", 0.1667, 0.6667, 0.2465], ["N", 0.3333, 1.0, 0.2465], ["N", 0.1667, 0.1667, 0.2465], ["N", 0.3333, 0.5, 0.2465], ["N", 0.5, 0.8333, 0.2465], ["N", 0.5, 0.3333, 0.2465], ["N", 0.6667, 0.6667, 0.2465], ["N", 0.8333, 1.0, 0.2465], ["N", 0.6667, 0.1667, 0.2465], ["N", 0.8333, 0.5, 0.2465], ["N", 0.0, 0.8333, 0.2465], ["N", 1.0, 0.3333, 0.2465], ["H", 0.3333, 1.0, 0.2693], ["H", 0.1667, 0.1667, 0.2693], ["H", 0.3333, 0.5, 0.2693], ["H", 0.5, 0.8333, 0.2693], ["H", 0.6667, 0.6667, 0.2693], ["H", 0.6667, 0.1667, 0.2693], ["H", 0.8333, 0.5, 0.2693], ["H", 0.0, 0.8333, 0.2693], ["H", 1.0, 0.3333, 0.2693], ["O", 0.532, 0.3506, 0.7162], ["O", 0.0931, 0.8744, 0.7693], ["Zr", 0.6897, 0.5128, 0.6922], ["O", 0.4436, 0.4077, 0.7969], ["Zr", 0.4422, 0.0949, 0.932], ["O", 0.5431, 0.7974, 0.7499], ["O", 0.9002, 0.0634, 0.8075], ["Zr", 0.9437, 0.7594, 0.862], ["O", 0.6701, 0.3431, 0.6667], ["O", 0.707, 0.456, 0.8449], ["Zr", 0.4896, 0.8155, 0.9365], ["O", 0.0411, 0.6691, 0.8818], ["O", 0.6408, 0.9073, 0.8346], ["O", 1.0, 0.5005, 0.6677], ["Zr", 0.4579, 0.9317, 0.8286], ["O", 0.028, 0.7657, 0.819], ["O", 0.0259, 0.3464, 0.8064], ["O", 0.2939, 0.8415, 0.793], ["O", 0.4836, 0.5491, 0.8516], ["Si", 0.0404, 0.1413, 0.7361], ["Zr", 0.3391, 0.2304, 0.775], ["O", 0.1623, 0.3171, 0.9573], ["O", 0.3166, 0.1447, 0.9589], ["O", 0.6608, 0.2002, 0.9037], ["Zr", 0.6895, 0.8929, 0.7908], ["O", 0.9559, 0.8189, 0.9057], ["Zr", 0.5878, 0.3028, 0.871], ["O", 0.668, 0.8456, 0.9599], ["O", 0.4933, 0.1828, 0.7673], ["Zr", 0.5308, 0.1569, 0.6948], ["O", 0.8553, 0.7207, 0.9589], ["O", 0.9718, 0.4975, 0.9593], ["O", 0.8451, 0.8357, 0.7804], ["O", 0.7857, 0.5114, 0.9235], ["Zr", 0.4298, 0.5753, 0.762], ["O", 0.6117, 0.2645, 0.9602], ["O", 0.4784, 0.9762, 0.9614], ["Zr", 0.0064, 0.6841, 0.9313], ["O", 0.1722, 0.6405, 0.9226], ["O", 0.8248, 0.5274, 0.7257], ["Zr", 0.8417, 0.8588, 0.6935], ["O", 0.8375, 0.3425, 0.771], ["O", 0.8946, 0.0046, 0.7265], ["O", 0.8755, 0.1886, 0.8543], ["Zr", 0.1616, 0.15, 0.932], ["O", 0.5667, 0.9894, 0.7882], ["Si", 0.636, 0.5177, 0.9265], ["O", 0.4967, 0.1132, 0.8487], ["O", 0.4214, 0.5854, 0.7144], ["Zr", 0.9141, 0.3302, 0.6996], ["O", 0.5627, 0.0034, 0.7205], ["Zr", 0.0507, 0.4459, 0.7677], ["O", 0.3343, 0.6893, 0.6691], ["Zr", 0.2866, 0.3933, 0.862], ["O", 0.4033, 0.7507, 0.8496], ["O", 0.5747, 0.6861, 0.7967], ["O", 0.3967, 0.277, 0.8571], ["Zr", 0.7973, 0.3317, 0.9393], ["O", 0.6868, 0.9157, 0.9022], ["O", 0.3294, 0.3685, 0.7454], ["Si", 0.1248, 0.7731, 0.7908], ["O", 0.2348, 0.3241, 0.9038], ["O", 0.5657, 0.5041, 0.9589], ["O", 0.1089, 0.131, 0.7681], ["Zr", 0.8293, 0.13, 0.8955], ["O", 0.2041, 0.3623, 0.6699], ["O", 0.5117, 0.4887, 0.6684], ["O", 0.3119, 0.7826, 0.7229], ["O", 0.3453, 0.1655, 0.6697], ["Zr", 0.8854, 0.7081, 0.7516], ["O", 0.7232, 0.2619, 0.7167], ["Zr", 0.2571, 0.7247, 0.8817], ["O", 0.1447, 0.8228, 0.9584], ["O", 0.7537, 0.7279, 0.8466], ["O", 0.814, 0.1775, 0.9584], ["O", 0.9623, 0.0705, 0.9092], ["O", 0.9562, 0.3312, 0.9114], ["O", 0.2762, 0.0824, 0.9033], ["O", 0.8187, 0.6827, 0.6661], ["Zr", 0.1777, 0.9952, 0.6943], ["O", 0.5052, 0.0133, 0.666], ["Si", 0.9803, 0.2122, 0.8267], ["O", 0.2501, 0.0862, 0.8091], ["Zr", 0.1657, 0.6657, 0.6917], ["O", 0.0105, 0.2715, 0.7356], ["O", 0.0115, 0.9833, 0.6668], ["Zr", 0.2694, 0.0652, 0.8561], ["O", 0.4269, 0.6843, 0.9016], ["Zr", 0.6288, 0.5519, 0.8186], ["O", 0.8651, 0.193, 0.6685], ["O", 0.1631, 0.1621, 0.7124], ["Zr", 0.0309, 0.9749, 0.8027], ["Zr", 0.4956, 0.7955, 0.7038], ["O", 0.7245, 0.5394, 0.7787], ["O", 0.1969, 0.5056, 0.8763], ["Zr", 0.1604, 0.4548, 0.9232], ["Zr", 0.69, 0.359, 0.7553], ["O", 0.2688, 0.8826, 0.8529], ["O", 0.3439, 0.042, 0.7216], ["O", 0.3553, 0.6499, 0.9601], ["O", 0.0369, 0.6271, 0.7731], ["O", 0.1306, 0.2343, 0.8389], ["O", 0.6669, 0.6634, 0.9095], ["O", 0.7284, 0.694, 0.7215], ["O", 0.5348, 0.3723, 0.9078], ["O", 0.0025, 0.0064, 0.9597], ["Zr", 0.8298, 0.8625, 0.9319], ["Zr", 0.4287, 0.9544, 0.753], ["O", 0.1694, 0.8323, 0.668], ["O", 0.006, 0.8334, 0.7148], ["O", 0.6603, 0.837, 0.6721], ["O", 0.0728, 0.5117, 0.7216], ["Zr", 0.5808, 0.7478, 0.8688], ["Zr", 0.3455, 0.3762, 0.6986], ["O", 0.4006, 0.9111, 0.9085], ["O", 0.0518, 0.9649, 0.8505], ["O", 0.2614, 0.5589, 0.7758]]}, "definitions": "The barrier for holes is the channel's valence edge less the insulator's, and that for electrons is the insulator's conduction edge less the channel's. By our own rule, the glass's valence edge passes over one filled level for every 20 anions, which in oxides usually puts it 0.2 to 0.7 eV under the highest, and with nitrogen can put it further. Its conduction edge passes over up to as many empty levels that are spread over fewer than ten atoms.", "run_times": ["r²SCAN and HSE06 on the channel's crystal (4 atoms): 11 s on 16 vCPUs (Intel Xeon).", "melt, quench and vibrations of the glass with PET-MAD, 6 runs (99 atoms): 1,009 to 1,249 s each on 4 vCPUs (Intel Xeon).", "r²SCAN relaxation of the glass in the DFT code, 6 runs (99 atoms): 98 to 351 s each on 16 vCPUs (AMD EPYC, Intel Xeon).", "levels of the glass in the DFT code, once with HSE06 and twice with dielectric-dependent PBE0, 6 runs (99 atoms): 183 to 368 s each on 16 vCPUs (AMD EPYC).", "melt and quench of the insulator on the channel with PET-MAD, 10 runs (285 atoms): 648 to 1,609 s each on 16 vCPUs (AMD EPYC, Intel Xeon).", "r²SCAN relaxation of the stack in the DFT code, 10 runs (375 atoms): 331 to 1,126 s each on 16 vCPUs (AMD EPYC, Intel Xeon)."]}